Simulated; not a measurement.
{"formula": "Mg2Ni3Sb", "space_group": "R-3m", "property": "optical response and colour of a metal", "method": {"name": "r²SCAN", "program": "dft", "known_error": "In our tests on 21 metals, its reflectance near 633 nm missed the measured one by 4 percentage points in the median, but by 19 to 28 in copper, TiN and AuAl₂, and in an earlier test by 38 in VN."}, "notes": ["The spectrum is that of independent particles, without local fields or spin–orbit coupling. The free electrons' damping isn't calculated, but taken as 0.1 eV. The transitions between bands are smeared by 0.1 eV, and their lifetimes, which would smooth peaks and dips, are left out.", "A reflectance is a flat surface's at normal incidence, and the colour is that of its mirror reflection in daylight. They and ε are means over polarisations. The film is free-standing and has that mean ε, and the sunlight is AM1.5G. The sphere is far smaller than the wavelength, and a value for a range is a mean over photon energy.", "The lowest plasmon is taken as the first energy at which ε₁ rises through zero with an ε₂ under 2, or under 5 if that zero is sharp. The strongest peak of energy loss can lie far higher. Over 8 eV ε₁ often grazes zero, so the plasmon can be many eV wide, and another zero could have counted. Its energy hasn't been tested against measurement."], "structure": {"cell": {"a": 5.107, "c": 11.898}, "sites": [["Mg", "6c", 0, 0, 0.3785], ["Ni", "9d", 0.5, 0, 0.5], ["Sb", "3a", 0, 0, 0]], "relaxed_in": "r²SCAN", "starting_structure": "a calculated one from the Alexandria database"}, "values": {"unscreened_plasma_energy_of_free_electrons_eV": 4.67, "least_unscreened_plasma_energy_over_polarisations_eV": 3.36, "polarisation_of_plasmon_and_onset": "along c", "lowest_plasmon_eV": 16.24, "interband_onset_eV": null, "reflectance_percent": {"450 nm": 49, "550 nm": 50, "633 nm": 59, "650 nm": 60}, "permittivity_at_633_nm": {"ε1": -6.9, "ε2": 14}, "interband_ε2": {"0.5 eV": 49, "0.75 eV": 50, "1 eV": 42, "1.25 eV": 27, "1.5 eV": 22, "2 eV": 13, "3 eV": 10, "5 eV": 8.3}, "plasmonic_quality_−ε1/ε2_at_633_nm": 0.48, "colour_CIELAB": {"L*": 77, "a*": 5, "b*": 3, "C*": 6}, "sunlight_absorbed_by_an_opaque_piece_percent": 39, "daylight_through_a_10_nm_film_percent": 34, "width_of_hyperbolic_range_eV": 0.0, "absorption_of_a_small_sphere_in_water_um2_per_um3": {"400 to 700 nm": 19, "700 to 1350 nm": 5.1}, "mean_interband_ε2_from_800_to_2500_nm": 38}, "ground_state": {"method": "r²SCAN", "program": "dft", "energy_above_hull_meV_per_atom": 74, "magnetic_order": "none"}, "notes_on_the_results": {"notes": ["The free electrons' plasma energy is 4.67 eV (3.4 across c and 6.5 along c). The plasmon is given for light polarised along c, where the crystal conducts best. That polarisation's ε₁ first rises through zero at 4.53 eV, but with an ε₂ of 6.6 that is too damped to count as a plasmon. The lowest zero that is sharp, or has little loss, is the plasmon at 16.24 eV.", "Up to 8 eV, the mean ε₂ of the transitions between bands has a local peak of 50 at 0.7 eV. For light polarised along c, the ε₂ of the transitions between bands is already over 1 at 0.3 eV, the lowest energy that is looked at, so no onset is given. A clear window, in which it stays under 1 just above the plasmon, is looked for only where the plasmon lies under 5 eV.", "At 633 nm, by axis, ε is −3.8 + 14i across c and −13 + 16i along c. Depending on the polarisation, it reflects 54% across c and 70% along c, a contrast of 16 points.", "The absorption of a small sphere of it in water has no strong, clear peak between 0.5 and 5 eV, but rises to 60 μm² per μm³ by 5 eV. The sphere's plasmon needs ε₁ near −3.5 and a small ε₂.", "From 2.23 eV to 3.52 eV, ε₁ is negative for one polarisation and positive for another, and that is the widest of several such stretches. But to count as hyperbolic it has to be larger in size than ε₂ in both, and no such range is 0.05 eV wide. Within that stretch it comes nearest at 2.64 eV, where ε is 1.7 + 11i across c and −7.3 + 14i along c."]}, "run_times": {"this_property": ["r²SCAN single point with independent-particle optics (6 atoms, 9×9×9 k-mesh, 88 bands, k·p interpolation between the k-points): 75 s on 4 vCPUs (AMD EPYC)."]}}